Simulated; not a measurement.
{"formula": "Sc4PtZn3", "space_group": "P4/mmm", "property": "relaxed structure and formation energy", "method": {"name": "r²SCAN", "program": "dft", "known_error": "On alloys and other crystals with few anions or none in our tests, it missed measured formation enthalpies by 0.05 eV per atom and volumes by 1.5% on average. Its competing phases and elements may have used any of our builds. Put on one zero, their energies agreed within 0.13 meV per atom in nine of ten, but about one magnetic run in fifty ended in another state."}, "notes": ["A learned potential took the relaxation's first steps, and DFT finished it. No distortion of lower symmetry was looked for, except any that an order of spins or orbitals brings, so the crystal may be unstable against one.", "The values with spin–orbit coupling rest on a further run, with no atom moved. All the others leave it out.", "The hull is built from a list of measured and predicted phases of these elements, in the same method. Most of those were relaxed by a learned potential and then loosely by DFT, which in a few left the potential's cell as it was.", "In our tests the cohesive energies of 22 transition metals missed by 0.4 eV per atom on average, and a compound carries its elements' errors in proportion.", "The states at the Fermi level are averaged over about 0.1 eV.", "A label such as Sc1 counts that element's sites, in the structure's order.", "The formation energy is relative to hcp Sc (ferromagnetic in r²SCAN, unlike the real metal; the moments lower that metal by about 40 meV per Sc atom), fcc Pt and hcp Zn."], "structure": {"cell": {"a": 3.33, "c": 13.161}, "sites": [["Sc", "2g", 0, 0, 0.1202], ["Sc", "2g", 0, 0, 0.3732], ["Pt", "1c", 0.5, 0.5, 0], ["Zn", "1d", 0.5, 0.5, 0.5], ["Zn", "2h", 0.5, 0.5, 0.249]], "relaxed_in": "r²SCAN", "before_relaxation": {"source": "a guess, made by putting other elements into a known structure and scaling its cell", "space_group": "P4/mmm", "cell": {"a": 3.361, "c": 13.318}, "sites": [["Sc", "2g", 0, 0, 0.123], ["Sc", "2g", 0, 0, 0.3737], ["Pt", "1c", 0.5, 0.5, 0], ["Zn", "1d", 0.5, 0.5, 0.5], ["Zn", "2h", 0.5, 0.5, 0.2497]]}}, "values": {"formation_energy_eV_per_atom": -0.647, "energy_above_hull_meV_per_atom": 12, "cohesive_energy_eV_per_atom": 3.92, "band_gap_eV": 0.0, "states_at_fermi_level_per_eV_per_atom": 0.66, "unenhanced_sommerfeld_coefficient_mJ_per_K2_per_mol_of_atoms": 1.56, "density_g_per_cm3": 6.5, "volume_Å3_per_atom": 18.24, "magnetic_order": "none", "formation_energy_with_spin_orbit_eV_per_atom": -0.643, "band_gap_with_spin_orbit_eV": 0.0, "states_at_fermi_level_with_spin_orbit_per_eV_per_atom": 0.66, "dimensions_of_bonding": 3, "is_polar": false, "nearest_neighbours_Å": {"Sc–Pt": 2.84, "Sc–Zn": 2.87}, "neighbours": {"Sc1": "4 Pt at 2.84 Å, 4 Zn at 2.90 Å and 6 Sc (1 at 3.16 and 5 at 3.33 Å)", "Sc2": "8 Zn (4 at 2.87 and 4 at 2.89 Å) and 6 Sc (5 at 3.33 and 1 at 3.34 Å)", "Pt": "8 Sc at 2.84 Å, 2 Zn at 3.28 Å and 4 Pt at 3.33 Å", "Zn1": "8 Sc at 2.89 Å and 6 Zn (2 at 3.30 and 4 at 3.33 Å)", "Zn2": "8 Sc (4 at 2.87 and 4 at 2.90 Å), 1 Pt at 3.28 Å and 5 Zn (1 at 3.30 and 4 at 3.33 Å)"}, "lowest_mixture_of_other_formulas": [{"formula": "Sc3PtZn2", "space_group": "P-3m1", "share_of_atoms": 0.5, "formation_energy_eV_per_atom": -0.74, "structure_is_from": "Alexandria"}, {"formula": "Sc6PtZn5", "space_group": "Cmmm", "share_of_atoms": 0.5, "formation_energy_eV_per_atom": -0.579, "structure_is_from": "Alexandria"}], "energy_above_that_mixture_meV_per_atom": 12}, "notes_on_the_results": {"notes": ["Another structure of this formula, one from Alexandria in space group Pmmm, lies 10 meV per atom below the crystal. That structure has a formation energy of −0.657 eV per atom and 18.2 Å³ per atom, and is listed with 8 atoms in its primitive cell. On its own mesh of k-points, that structure's gap is zero in r²SCAN.", "No lower state came from starting with parallel or opposed spins."]}, "run_times": {"relaxation_and_ground_state": ["The learned potential PET-MAD, first guess at the structure, which DFT may not use (8 atoms): 9 s on 4 vCPUs (Intel Xeon).", "r²SCAN single point, 10 runs: from 13 s (8 atoms, 256 k-points, light settings) to 55 s (16 atoms, 128 k-points, spin-polarised, light settings) on 4 vCPUs (Intel Xeon), summing to 4.6 min.", "r²SCAN single point (16 atoms, 128 k-points, spin-polarised, light settings): 8 s on 16 vCPUs (AMD EPYC).", "r²SCAN relaxation (8 atoms, 256 k-points, 4 steps): 24 s on 4 vCPUs (Intel Xeon).", "r²SCAN relaxation (8 atoms, 676 k-points, 4 steps): 6 s on 16 vCPUs (AMD EPYC).", "r²SCAN single point with band energies (8 atoms, 288 k-points, bands at 169 k-points): 34 s on 4 vCPUs (Intel Xeon).", "r²SCAN single point with density of states (8 atoms, 144 k-points, 1,152-point k-mesh for the density of states): 17 s on 4 vCPUs (Intel Xeon).", "r²SCAN+SOC single point with density of states (8 atoms, 144 k-points, 1,152-point k-mesh for the density of states): 13 s on 16 vCPUs (AMD EPYC).", "Together these used 31 vCPU-minutes."]}}